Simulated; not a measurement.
{"formula": "Ta12Sn3Sb", "space_group": "Pmmm", "property": "electric field gradients and quadrupole couplings", "method": {"name": "r²SCAN", "program": "dft", "known_error": "In our tests on 74 crystals, 83 quadrupole couplings of various elements lay typically 10% from the measured ones, and within 25% four times in five, though small ones can be far off."}, "notes": ["The gradients are for atoms at rest. Vzz is the tensor's principal value of largest size. A coupling is the size of eQVzz/h, for the isotope's tabulated quadrupole moment Q (Stone, IAEA, INDC(NDS)-0833, 2021). A site's number counts its element's sites in the structure's order.", "Spin–orbit coupling is left out, which can move the gradients at and beside Ta, Sn and Sb. In our tests it moved some heavy elements' by next to nothing, and Bi's in Bi₂Se₃ by over half."], "caution": "Some of these results are doubtful; see the notes after them.", "structure": {"cell": {"a": 5.287, "b": 5.288, "c": 10.577}, "sites": [["Ta", "2m", 0, 0.25, 0], ["Ta", "2n", 0, 0.2508, 0.5], ["Ta", "2s", 0.5, 0, 0.1247], ["Ta", "2s", 0.5, 0, 0.3752], ["Ta", "4x", 0.2505, 0.5, 0.2511], ["Sn", "1f", 0.5, 0.5, 0], ["Sn", "2q", 0, 0, 0.2499], ["Sb", "1h", 0.5, 0.5, 0.5]], "relaxed_in": "r²SCAN", "starting_structure": "a guess, made by putting other elements into another crystal's structure, and relaxing or resizing it with learned potentials"}, "values": {"sites": {"Ta1": {"Vzz_1e21_V_per_m2": -4.1, "asymmetry": 0.21, "isotope": "181Ta", "quadrupole_coupling_size_MHz": 314, "highest_NQR_line_MHz": 67.0}, "Ta2": {"Vzz_1e21_V_per_m2": 7.3, "asymmetry": 0.93, "isotope": "181Ta", "quadrupole_coupling_size_MHz": 560, "highest_NQR_line_MHz": 109}, "Ta3": {"Vzz_1e21_V_per_m2": -4.07, "asymmetry": 0.17, "isotope": "181Ta", "quadrupole_coupling_size_MHz": 312, "highest_NQR_line_MHz": 66.6}, "Ta4": {"Vzz_1e21_V_per_m2": -6.93, "asymmetry": 0.92, "isotope": "181Ta", "quadrupole_coupling_size_MHz": 531, "highest_NQR_line_MHz": 103}, "Ta5": {"Vzz_1e21_V_per_m2": -5.69, "asymmetry": 0.67, "isotope": "181Ta", "quadrupole_coupling_size_MHz": 436, "highest_NQR_line_MHz": 89.1}, "Sn1": {"Vzz_1e21_V_per_m2": 0.65, "asymmetry": 0.6}, "Sn2": {"Vzz_1e21_V_per_m2": -0.04}, "Sb": {"Vzz_1e21_V_per_m2": -0.67, "asymmetry": 0.63, "Vzz_axis": "along c", "isotope": "121Sb", "quadrupole_coupling_size_MHz": 8.78, "highest_NQR_line_MHz": 2.47}}}, "ground_state": {"method": "r²SCAN", "program": "dft", "energy_above_hull_meV_per_atom": 0, "magnetic_order": "none"}, "notes_on_the_results": {"notes": ["By Löwdin's projections, Sb's p orbital along the axis of Vzz holds 1.18 electrons, and the two across it 1.17 each on average. These counts move charge from anions to cations, so they compare only between sites with like neighbours, and to about 0.03 electron. In our tests an imbalance of under 0.2 electron followed the gradient poorly.", "At Ta1, Ta2, Ta3, Ta4, Ta5, Sn1 and Sn2, a coarser mesh of k-points may change the gradient by up to a quarter, or by 0.04 × 10²¹ V/m² where it is small.", "At Sn2 the asymmetry comes out as 0.21. Only Vzz is given as a value, and it shows only that the gradient is near zero, since in a metal so small a one may be mostly the k-mesh's noise.", "Where the asymmetry is near 1, Vzz's sign and axis say little."]}, "run_times": {"this_property": ["r²SCAN single point with electric field gradients, 2 runs (16 atoms): 23 s (294 k-points) and 30 s (648 k-points) on 16 vCPUs (Intel Xeon).", "r²SCAN single point (16 atoms, 294 k-points): 34 s on 16 vCPUs (Intel Xeon).", "Together these used 23 vCPU-minutes."]}}